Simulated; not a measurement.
{"formula": "Mg6ZrO8", "space_group": "Fm-3m", "property": "point defect", "of": {"defect": "Cl on O's site", "site": ["O", "24e", 0.2404, 0, 0]}, "method": {"name": "r²SCAN supercell at one k-point, searched from several starting structures in PBEsol, corrected for its size, and set against HSE06's band edges", "program": "VASP 6.6.1, with our DFT code for the band edges and the permittivity, and pydefect 0.10.1 for the correction"}, "notes": ["The remaining notes are on the crystal's structure and ground state.", "The gap in r²SCAN is typically 20 to 30% too narrow, by our tests."], "caution": "Some of these results are doubtful; see the notes after them.", "structure": {"cell": {"a": 8.577}, "sites": [["Mg", "24d", 0, 0.25, 0.25], ["Zr", "4a", 0, 0, 0], ["O", "8c", 0.25, 0.25, 0.25], ["O", "24e", 0.2404, 0, 0]], "relaxed_in": "r²SCAN", "starting_structure": "a guess, made by putting other elements into a structure that a learned potential had relaxed, and scaling its cell"}, "values": {"host_band_gap_eV": 6.21, "stable_charges": [1, 0], "further_charges_may_be_stable": true, "transition_levels": [{"charges": "+1/0", "above_valence_band_eV": 4.54, "below_conduction_band_eV": 1.67, "kind": "electron localised at the defect"}], "formation_energy_with_fermi_level_at_valence_band_top_eV": {"+1": -2.83, "0": 1.71}, "formation_energy_with_fermi_level_in_mid_gap_eV": 0.28, "growth_for_these_energies": {"favours_the_defect": "most", "chemical_potentials_from_elements_at_0_K_eV": {"Cl": -2.98, "O": -5.42}, "in_equilibrium_with": ["the phases into which the crystal would decompose, in its place", "solid MgO from the Materials Project", "solid ZrO₂ from the Materials Project", "solid MgCl₂ from the Materials Project", "solid ZrO (structure by analogy)"]}, "unpaired_electrons": {"+1": 0, "0": 1}, "capture_of_a_carrier": {"charge_before": 0, "captures": "hole", "zero_phonon_line_eV": 4.54, "relaxation_energy_eV": 1.19, "mean_phonon_energy_meV": 70, "huang_rhys_factor": 17.1, "classical_barrier_to_nonradiative_capture_eV": 2.35, "emission_peak_if_radiative_eV": 3.35, "emission_width_at_300_K_eV": 0.73}}, "ground_state": {"method": "r²SCAN", "program": "our DFT code", "energy_above_hull_meV_per_atom": 139, "magnetic_order": "none"}, "notes_on_the_results": {"notes": ["The perfect crystal gains by a distortion that a defect or a carrier set off in another calculation, so it is probably unstable at 0 K, and these numbers are for the undistorted form.", "Charges from +1 to −1 were calculated, in a supercell of 90 atoms whose images lie 10.5 Å apart. There, at one mean-value k-point, away from Γ, VASP relaxed eleven defect structures with PBEsol, and then, with r²SCAN, the best at each charge that the defect held. A relaxation stops, often at its first step in the second functional, once it is predicted to gain under 4 meV more in the first or 8 meV in the second, and that gain is counted. One that runs out of steps may have up to 50 meV left. The size correction (after Kumagai and Oba) uses a static permittivity of 12.2. Of two sites it is on the one that is lowest at a charge of +1, by 1.07 eV in PBEsol. Its other charges were started only there, and on another site its levels may differ.", "Aligned by the mean electrostatic potential, HSE06's valence-band top lies 0.87 eV below r²SCAN's, and its conduction-band bottom 0.06 eV above r²SCAN's, whose gap is 5.28 eV with the supercell's settings. Unless it is said below, a deep level stays put while those edges move, so its depth changes by that edge's shift.", "At the level (+1/0) the electron is localised on a single Zr (one with 1 Cl and 5 O neighbours). Its energy is taken from the orbital that it fills, in the distorted cell with that orbital empty, since r²SCAN would spread it out, and moves with the conduction-band bottom from r²SCAN to HSE06. It isn't known whether the defect can turn negative, since no starting structure put a second electron into the first one's distortion.", "At a charge of +1, it has 4 Mg at 2.43 Å, 1 Zr at 2.62 Å and 4 O at 2.86 Å, where O had 1 Zr at 2.06 Å and 4 Mg at 2.15 Å, and lies 0.5 Å off the site. At a charge of 0 the defect has the localised electron. 79% of its orbital is on one Zr. The Zr's 5 bonds to O, of 1.98 to 2.05 Å, lengthen by between 0.02 and 0.12 Å, and its bond to Cl, of 2.62 Å, shortens by 0.04 Å.", "These energies put the crystal 139 meV per atom above its competing phases of other formulas, so it is taken as level with them, which narrows the chemical potentials' range or fixes them.", "At a charge of 0 the defect can capture a hole from the valence-band top, which frees 4.54 eV. The atoms then move, by 1.6 amu^½ Å in mass-weighted distance, and give 1.19 eV to phonons, so the emission peaks at 3.35 eV. Of that relaxation, 0.46 eV is the correction for the cell's size, mostly for the ions' polarisation beyond it. The motion and its forces are only those within the cell. By the forces that set off that motion, the phonons' mean energy is 70 meV, and so the Huang–Rhys factor is 17. That makes the band 0.68 eV wide at half its height in the cold, and 0.73 eV at 300 K. The two states' parabolas cross 2.4 eV up, which is the classical barrier to capture without light. Any error in HSE06's gap passes into these energies. Stiff modes rule the phonons' mean energy, so the Huang–Rhys factor is a lower bound. The hole is taken from its band's edge, though by this method it first traps itself in this crystal, by 0.58 eV, which would lower the zero-phonon line by as much. In our tests in GaN, this method's emission peaks were 0.15 to 0.9 eV too low.", "By this method an electron also traps itself in the perfect crystal, by 0.56 eV, so no more than the rest of its depth binds it to the defect.", "With the Fermi level at the valence-band top, the formation energy is 8.98 eV at a charge of −1. By these runs that charge is never stable, and in a larger cell the defect may not keep it.", "Cl₂ and O₂ are taken as no richer than at 1000 K and 1 bar, and all else is at 0 K. With the Fermi level less than 2.83 eV above the valence-band top its energy is below zero, so it would form until it had pushed the Fermi level back. No growth is in equilibrium with so unstable a crystal. Its own atoms' chemical potentials are on average 0.14 eV higher than those that are used, and one element's may be many times that, which would shift the formation energies, but not the levels.", "Only the nearest neighbours are listed, so longer bonds may be left out. HSE06 often makes so wide a gap too narrow, by a few tenths of an eV or, in the widest, by over 2 eV, so levels may lie further from one edge or both than is given, and one just inside the true gap may be missed. The edges' error also passes into the formation energies of charged states, and of those with a shallow or localised carrier."], "on_the_method": {"known_error": "Twenty donors' levels were 0.15 eV from measured ones on average, but the seven deeper than 0.1 eV were 0.4 off and the worst 1.4; formation energies were 0.5 eV off for Schottky and Frenkel pairs, nearly all in halides, and a like calculation of neutral oxygen vacancies was 0.8 eV off."}}, "run_times": {"this_property": ["Our DFT code, r²SCAN single point (15 atoms, 4×4×4 k-mesh): 4 s on 4 vCPUs (AMD EPYC).", "Our DFT code, HSE06 single point with band energies (15 atoms, 3×3×3 k-mesh, bands at 1 k-point): 13 s on 16 vCPUs (AMD EPYC).", "Our DFT code, r²SCAN single point with band energies (15 atoms, 5×5×5 k-mesh, bands at 4 k-points): 6 s on 4 vCPUs (AMD EPYC).", "Our DFT code, r²SCAN DFPT Γ-point phonons, permittivity and Born charges with their ground state (15 atoms, 4×4×4 k-mesh, further k-points of its own for the field's response): 17 s on 16 vCPUs (AMD EPYC).", "pydefect, finite-size charge corrections, 15 runs: 2 to 3 s each on 4 vCPUs (AMD EPYC), summing to 35 s.", "Its runs, timed or not, include those on the perfect crystal, and any on an element, but not those behind its hull of competing phases."]}}